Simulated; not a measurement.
{"formula": "Sr5MnFe4O10", "space_group": "Fmmm", "property": "effective masses", "method": {"name": "r²SCAN+U without spin–orbit coupling or phonons, as the bare bands' conductivity masses, averaged over each edge's carriers at 300 K", "program": "The DFT code and BoltzTraP2 26.3.1", "known_error": "We have no test on magnets, whose masses depend strongly on the functional and the U."}, "notes": ["A carrier's mass is the harmonic mean over directions.", "The distance to the next band is the least at one k-point, among the states within 0.1 eV of the edge.", "A density-of-states mass is that of one band with both spins which would hold as many carriers.", "The moments are held in their order, which a real crystal may have lost at 300 K. Another order, even of nearly the same energy, can halve or double a heavy mass.", "Values are capped at 50 mₑ. A heavier mass is only rough, and the interpolation's noise can make it far too light.", "The calculated cell is nearly 10 copies of a smaller one. That folds the bands, so the next band can be the same one, brought from another wavevector.", "These masses can depend strongly on the U, and with the same U two codes differed by a quarter in one of our tests. Real carriers in such a crystal may hop as small polarons, which are left out.", "The remaining notes are on the crystal's structure and ground state.", "In our tests on oxides, the gap in r²SCAN with a U missed measured ones by 0.5 eV on average, and was about as often too wide as too narrow.", "r²SCAN+U can choose the wrong magnetic order, or give one to a crystal that really has none."], "caution": "Some of these results are doubtful; see the notes after them.", "values": {"electron_mass_mₑ": 0.37, "electron_masses_by_direction_mₑ": {"along a": 0.21, "along b": 0.6, "along c": 0.66}, "electron_density_of_states_mass_mₑ": 0.31, "effective_density_of_conduction_states_at_300_K_per_cm3": 4.3e+18, "distance_to_the_next_conduction_band_of_its_spin_eV": 0.16, "distance_to_the_conduction_bottom_of_the_other_spin_eV": 0.04, "hole_mass_mₑ": 1.2, "hole_masses_by_direction_mₑ": {"along b": 0.41, "along a": 7.3, "along c": "over 50"}, "hole_density_of_states_mass_mₑ": 3.8, "effective_density_of_valence_states_at_300_K_per_cm3": 1.8e+20, "distance_to_the_next_valence_band_of_its_spin_eV": 0.59, "distance_to_the_valence_top_of_the_other_spin_eV": 0.07}, "structure": {"cell": {"a": 6.904, "b": 8.031, "c": 39.998}, "sites": [["Sr", "8f", 0.25, 0.25, 0.25], ["Sr", "16j", 0.25, 0.25, 0.0498], ["Sr", "16j", 0.25, 0.25, 0.1499], ["Mn", "4a", 0, 0, 0], ["Mn", "4b", 0, 0, 0.5], ["Fe", "8i", 0, 0, 0.0999], ["Fe", "8i", 0, 0, 0.2], ["Fe", "8i", 0, 0, 0.3], ["Fe", "8i", 0, 0, 0.4], ["O", "8h", 0, 0.2383, 0], ["O", "8i", 0, 0, 0.0488], ["O", "8i", 0, 0, 0.1501], ["O", "8i", 0, 0, 0.25], ["O", "8i", 0, 0, 0.3502], ["O", "8i", 0, 0, 0.4492], ["O", "16m", 0, 0.2474, 0.1], ["O", "16m", 0, 0.2498, 0.3]], "relaxed_in": "r²SCAN+U (U = 1.7 eV on Mn and 2.5 eV on Fe)", "starting_structure": "a calculated one from the Materials Project"}, "ground_state": {"method": "r²SCAN+U", "program": "dft", "energy_above_hull_meV_per_atom": 42, "magnetic_order": "ferrimagnetic"}, "notes_on_the_results": {"notes": ["Holes: 0.41 mₑ along b, 7.33 along a and 1100 along c, with a harmonic mean of 1.17. Their density-of-states mass, that of one band with both spins which would hold as many carriers as all their valleys do, is 3.78 mₑ. At the edge's own wavevector, the next band of its spin lies 0.70 eV lower. Among the states within 0.1 eV of the edge, that vertical distance falls to about 0.59 eV. The other spin's edge lies about 0.07 eV lower.", "The gap of these bands, 0.50 eV, is well under HSE06's, 0.92, but HSE06 can overstate the gaps of such compounds, so either may be the nearer.", "The real crystal may be a metal, without these band edges.", "The remaining notes are on the crystal's structure and ground state.", "The lowest calculated mixture of competing phases rests on the fitted energy of Fe, with which that metal's compounds are usually off by 0.1 eV for each of its atoms, and seldom by over 0.3. Alloys and other metal-rich compounds of Fe are left out in r²SCAN+U, and one of them might lower the mixture."]}, "run_times": {"this_property": ["r²SCAN+U single point with band energies, 9 runs (40 atoms, 96 k-points, spin-polarised): from 1.8 min (bands at 1 k-point) to 7.2 min (bands at 161 k-points) on 16 vCPUs, summing to 40 min.", "BoltzTraP2, band interpolation and Boltzmann transport (40 atoms, 6 bands, 569 irreducible k-points): 14 s on 4 vCPUs (AMD EPYC).", "Together these used 11 vCPU-hours."]}}